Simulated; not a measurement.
{"formula": "Ag2ScAlTe4", "space_group": "I-4", "property": "large polarons", "method": {"name": "r²SCAN+rVV10, by Fröhlich's model and Feynman's solution of it, from the band masses, the Born charges and the vibrations at Γ, with the response to a field in r²SCAN", "program": "dft", "known_error": "In our tests on six simple semiconductors and halides, the electrons' coupling lay within 20% of the value that follows from measurements in five (listed by Devreese, arXiv:cond-mat/0004497) and was half of it in CuCl (whose measured phonon we took from memory), and holes, edges of d or f bands and compounds of Pb, Bi or Po weren't tested."}, "notes": ["Spin–orbit coupling is left out. Where an edge is made of the levels of Te, other than s levels, it can change that carrier's mass severalfold, and the other values change with the mass.", "Masses are in electron masses, at the polar phonons' energy from each band edge, and α is the Fröhlich coupling. The model leaves out short-range forces, which can trap a carrier whatever its α.", "Here k is in the reciprocal vectors of the cell that is given.", "The remaining notes are on the crystal's structure and ground state.", "r²SCAN+rVV10 puts Cu's and Ag's filled d levels too high, so such a compound's gap is typically 0.6 to 1.1 eV too narrow, and can close."], "caution": "Some of these results are doubtful; see the notes after them.", "values": {"electron_frohlich_coupling": 0.588, "electron_polaron_binding_meV": 15, "electron_polaron_mass_m_e": 0.82, "hole_frohlich_coupling": null, "hole_polaron_binding_meV": null, "hole_polaron_mass_m_e": null, "mean_longitudinal_polar_phonon_meV": 26}, "structure": {"cell": {"a": 6.351, "c": 12.629}, "sites": [["Ag", "2a", 0, 0, 0], ["Ag", "2c", 0, 0.5, 0.25], ["Sc", "2b", 0, 0, 0.5], ["Al", "2d", 0, 0.5, 0.75], ["Te", "8g", 0.2386, 0.2623, 0.63]], "relaxed_in": "r²SCAN+rVV10", "starting_structure": "a calculated one from the Alexandria database"}, "ground_state": {"method": "r²SCAN+rVV10", "program": "dft", "energy_above_hull_meV_per_atom": 100, "magnetic_order": "none"}, "notes_on_the_results": {"notes": ["ε∞ is 7.71 and ε₀ is 9.86, and 1/ε∞ − 1/ε₀, as a mean over directions, is 0.0283. The longitudinal polar modes that screen most lie between 14 and 39 meV.", "Electrons, at the zone-boundary point k = (0, 0, 1): the conductivity mass is 0.74, and α uses ⟨√m⟩² = 0.77. Summed over the polar modes, α is 0.59, and with a mean phonon of 26 meV the length √(ħ/2mω) is 13.8 Å. The polaron is bound by 15.4 meV, and its mass is 0.82.", "Holes, at the zone-boundary point k = (0.5, 0.5, 0): the conductivity mass is 1.1, and α uses ⟨√m⟩² = 1.3. Summed over the polar modes, α is 0.75, and with a mean phonon of 26 meV the length √(ħ/2mω) is 10.8 Å. The polaron is bound by 19.9 meV, and its mass is 1.2. With the band's anisotropy, the coupling is taken to add to the polaron's mass as α = 0.89 would in a round band. By direction and band, the masses run from about 0.63 to 3.3 or more, so one mass stands for them only roughly. None of these numbers for the holes counts as a value, since in r²SCAN+rVV10 another valley at a point near k = (0.32, 0.08, 0), or a flat stretch of the band, lies within 0.05 eV of their edge, and the model leaves that out."]}, "run_times": {"this_property": ["r²SCAN+rVV10 finite-difference Γ-point phonons with their ground state (8 atoms, 75 k-points): 91 s on 16 vCPUs (Intel Xeon).", "r²SCAN DFPT permittivity and Born charges with their ground state (8 atoms, 75 k-points, further k-points of its own for the field's response): 23 s on 16 vCPUs (Intel Xeon).", "r²SCAN+rVV10 single point with band energies, 3 runs (8 atoms, 36 k-points): from 17 s (bands at 15 k-points) to 24 s (bands at 49 k-points) on 4 vCPUs (Intel Xeon), summing to 62 s.", "r²SCAN+rVV10 single point with band energies (8 atoms, 36 k-points, bands at 91 k-points): 15 s on 16 vCPUs (Intel Xeon).", "Together these used 39 vCPU-minutes."]}}